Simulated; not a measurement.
{"formula": "Ti2AlSi3", "space_group": "Amm2", "property": "optical response and colour of a metal", "method": {"name": "r²SCAN", "program": "dft", "known_error": "In our tests on 21 metals, its reflectance near 633 nm missed the measured one by 4 percentage points in the median, but by 19 to 28 in copper, TiN and AuAl₂, and in an earlier test by 38 in VN."}, "notes": ["The spectrum is that of independent particles, without local fields or spin–orbit coupling. The free electrons' damping isn't calculated, but taken as 0.1 eV. The transitions between bands are smeared by 0.1 eV, and their lifetimes, which would smooth peaks and dips, are left out.", "A reflectance is a flat surface's at normal incidence, and the colour is that of its mirror reflection in daylight. They and ε are means over polarisations. The film is free-standing and has that mean ε, and the sunlight is AM1.5G. The sphere is far smaller than the wavelength, and a value for a range is a mean over photon energy.", "The lowest plasmon is taken as the first energy at which ε₁ rises through zero with an ε₂ under 2, or under 5 if that zero is sharp. The strongest peak of energy loss can lie far higher. Over 8 eV ε₁ often grazes zero, so the plasmon can be many eV wide, and another zero could have counted. Its energy hasn't been tested against measurement."], "values": {"unscreened_plasma_energy_of_free_electrons_eV": 3.38, "least_unscreened_plasma_energy_over_polarisations_eV": 2.66, "polarisation_of_plasmon_and_onset": "along b", "lowest_plasmon_eV": 18.69, "interband_onset_eV": null, "reflectance_percent": {"450 nm": 51, "550 nm": 49, "633 nm": 50, "650 nm": 51}, "permittivity_at_633_nm": {"ε1": 9.0, "ε2": 22}, "interband_ε2": {"0.5 eV": 47, "0.75 eV": 32, "1 eV": 23, "1.25 eV": 24, "1.5 eV": 21, "2 eV": 22, "3 eV": 17, "5 eV": 20}, "colour_CIELAB": {"L*": 76, "a*": 1, "b*": -1, "C*": 1}, "sunlight_absorbed_by_an_opaque_piece_percent": 47, "daylight_through_a_10_nm_film_percent": 21, "width_of_hyperbolic_range_eV": 0.0, "absorption_of_a_small_sphere_in_water_um2_per_um3": {"400 to 700 nm": 10, "700 to 1350 nm": 4.6}, "mean_interband_ε2_from_800_to_2500_nm": 28}, "structure": {"cell": {"a": 3.594, "b": 3.608, "c": 13.446}, "sites": [["Ti", "2a", 0, 0, 0], ["Ti", "2b", 0.5, 0, 0.1936], ["Al", "2a", 0, 0, 0.3458], ["Si", "2a", 0, 0, 0.6588], ["Si", "2b", 0.5, 0, 0.5362], ["Si", "2b", 0.5, 0, 0.8491]], "relaxed_in": "r²SCAN", "starting_structure": "a calculated one from the Materials Project"}, "ground_state": {"method": "r²SCAN", "program": "dft", "energy_above_hull_meV_per_atom": 7, "magnetic_order": "none"}, "notes_on_the_results": {"notes": ["The free electrons' plasma energy is 3.38 eV (3.0 along a, 4.2 along b and 2.7 along c). The plasmon is given for light polarised along b, where the crystal conducts best. That polarisation's ε₁ first rises through zero at 0.92 eV, but with an ε₂ of 16 that is too damped to count as a plasmon. The lowest zero that is sharp, or has little loss, is the plasmon at 18.69 eV.", "Up to 8 eV, the mean ε₂ of the transitions between bands has a local peak of 20 at 5.0 eV. For light polarised along b, the ε₂ of the transitions between bands is already over 1 at 0.3 eV, the lowest energy that is looked at, so no onset is given. A clear window, in which it stays under 1 just above the plasmon, is looked for only where the plasmon lies under 5 eV.", "At 633 nm, depending on the polarisation, it reflects 46% along a, 51% along b and 54% along c, a contrast of 8 points.", "The absorption of a small sphere of it in water has no strong, clear peak between 0.5 and 5 eV, but rises to 27 μm² per μm³ by 5 eV. The sphere's plasmon needs ε₁ near −3.5 and a small ε₂.", "From 3.98 eV to 5.04 eV, ε₁ is negative for one polarisation and positive for another, and that is the widest of several such stretches. But to count as hyperbolic it has to be larger in size than ε₂ in both, and no such range is 0.05 eV wide. Within that stretch it comes nearest at 4.72 eV, where ε is 1.1 + 22i along a, −2.1 + 15i along b and 6.0 + 18i along c."]}, "run_times": {"this_property": ["r²SCAN single point with independent-particle optics (6 atoms, 672 k-points, 336-point k-mesh for the optics, 58 bands, k·p interpolation between the k-points): 40 s on 4 vCPUs (AMD EPYC)."]}}